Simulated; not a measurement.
{"material": "amorphous SiO₂/largely crystalline HfO₂ with an oxide layer of C, at 10.9×10¹⁴ cations/cm²", "family": "thinner and thicker dipole layers between amorphous silica and largely crystalline hafnia", "design": {"dopant": "C", "codopant": null, "share": 50, "cations": 12}, "added_cations_1e14_per_cm2": {"C": 10.88}, "method": "Learned potentials made this structure. NEP89 quenched the two films, and PET-MAD relaxed them, and then, with every mass set to 25 u, melted the middle of the stack at 5000 K, held it at 3200 K for 4.5 ps, cooled it to 1400 K in 9 ps and then to 100 K, and relaxed it. r²SCAN at 500 eV (PAW, Γ point, dipole correction) then relaxed it for up to 12 steps, towards 0.12 eV/Å. Atoms tagged 0 stayed where the potentials put them, and those tagged 2 moved as one body. The undoped stacks' and crystalline oxides' values were calculated beforehand in the DFT code, with the same PAW files. A threshold shift is the vacuum step of a blank, which is the same stack with a layer of HfO₂, less this stack's. In trials with C alone, at eight cations a cell, no chain of bonds joined the silica to the hafnia in 12 of 16 cells. The shift of such a cell is that of two separate faces with the oxide between them, and not of a bonded gate stack. About half of the carbon was free CO₂. The blank's layer has as many cations as this one. What HSE06 adds to the blank is taken from a blank with eight. No cell was tested for whether bonds still join the silica to the hafnia.", "check_against_measurements": "At this dose the method failed its check. With La, Al and Y, mean shifts from the blank were 0.37 V off, where predicting no shift gives 0.29, though the three came out in the measured order. From the stack with no layer, which wasn't the check's zero, they were 0.20 V off. The measured values were interpolated or scaled from other doses, and the other elements and quantities are unchecked at this one. No measured shift was compared for C.", "limits": "There is no silicon channel, gate metal or fixed charge, and the layer was put at the interface by hand. The potentials have no explicit long-range electrostatics. PET-MAD's energies favour large dipoles more than r²SCAN's do, so it probably exaggerates differences between layers. The slab's free faces can set its gap. The melt's height is fixed by an assumed volume for each oxide, which the added thickness mostly repeats.", "note": "This is one small glass. Its step scatters from glass to glass by 0.6 to 1.2 V, depending on the layer, so only the mean of many is a prediction. A state's shares are as the DFT code divides it among the atoms, and another division would give other shares.", "zero_of_the_shifts": "The blank only adds HfO₂ to HfO₂, which should shift nothing, yet its vacuum step lies 0.41 ± 0.05 V from that of the stack with no layer, for an unknown cause. So the zero of these shifts is unsure by about that much, and those from the blank were mostly more negative than the measured ones.", "r2SCAN": {"vacuum_step_hafnia_less_silica_eV": 0.909, "slab_gap_eV": 3.177, "highest_filled_state_shares": {"Si": 0.0, "O": 0.95, "Hf": 0.05, "C": 0.0}, "lowest_empty_state_shares": {"Si": 0.14, "O": 0.48, "Hf": 0.0, "C": 0.37}, "threshold_shift_V": -1.955, "largest_force_left_eV_per_angstrom": 0.568, "dopants": {"C": {"effective_coordination_number": 1.92, "oxygen_bond_angstrom": 1.16, "share_of_its_oxygens_on_Si": 0.0, "share_of_its_oxygens_on_Hf": 0.09}}, "Si_O_Si_bridges": 48, "oxygens_on_one_Si": 0, "O_O_bonds": 1}, "structure_from_the_learned_potentials": {"cell_angstrom": [10.5, 10.5, 32.0], "elements": "Si O O Si Si Si Si O O Si Si O Si O O O O O O Si O O Si O O O O Si O Si O Si O O O O O O Si O O O Si O Si O Si Si O Si O Si Si O O Si O O O O O O O Si O Si O O O O O O O O O Hf Hf Hf O O O Hf O Hf O Hf O Hf Hf Hf O O O Hf O O Hf Hf O O Hf Hf O O O Hf O O Hf O O Hf O O O O O Hf Hf O O Hf O O Hf O O Hf Hf O O O O O O O O O O O Hf O O O C O C O C C O O O O O C O O O O O O O C C O C O O O O C O O C O O C O C", "tags": "000110000011010101110110011001011111011101001111100011011110010010101010121212222212222122112112112121211122111211212122112212222111211211211122111111111111111111111111111111111111", "positions_angstrom": [[0.76, 0.581, 5.801], [4.452, 4.374, 7.967], [8.65, 3.185, 6.69], [1.293, 2.959, 12.003], [10.037, 4.695, 10.404], [4.683, 7.5, 6.5], [5.706, 1.906, 5.893], [0.191, 9.733, 6.507], [2.17, 0.05, 5.148], [8.631, 1.666, 6.101], [5.962, 7.061, 10.411], [4.373, 7.181, 10.146], [9.533, 9.768, 7.65], [0.054, 7.824, 15.896], [4.379, 6.017, 5.887], [2.233, 6.351, 11.311], [1.183, 1.844, 6.726], [1.564, 0.27, 10.325], [9.026, 4.223, 11.585], [6.719, 1.998, 12.045], [5.341, 3.475, 5.629], [5.655, 10.204, 9.376], [4.9, 4.592, 11.654], [3.704, 10.429, 7.403], [3.813, 7.754, 7.856], [3.888, 10.072, 11.334], [10.222, 6.272, 10.775], [9.352, 4.511, 7.294], [2.787, 3.875, 5.99], [2.379, 5.541, 12.751], [4.206, 8.718, 5.51], [8.925, 2.686, 12.08], [10.137, 9.72, 9.147], [7.803, 2.386, 13.256], [0.888, 3.817, 10.684], [5.591, 3.162, 12.002], [7.197, 1.58, 5.35], [6.211, 8.464, 11.241], [3.195, 4.406, 9.007], [6.056, 5.672, 11.268], [8.646, 0.603, 7.343], [3.838, 4.239, 10.473], [1.56, 3.396, 6.937], [2.054, 3.38, 8.483], [3.09, 7.252, 9.172], [1.733, 4.083, 13.082], [0.792, 7.042, 11.735], [2.991, 0.828, 10.784], [1.919, 8.323, 9.409], [7.62, 7.162, 7.649], [9.89, 1.242, 5.108], [4.726, 0.668, 8.433], [5.493, 9.9, 10.988], [2.572, 1.978, 11.846], [8.622, 8.436, 7.646], [0.881, 9.347, 10.082], [7.007, 6.924, 9.165], [3.831, 1.468, 9.545], [10.264, 10.106, 17.79], [9.582, 4.357, 8.89], [0.354, 4.46, 6.658], [0.51, 8.615, 11.506], [4.675, 0.869, 5.173], [4.265, 4.461, 6.342], [7.946, 2.009, 10.923], [3.661, 10.243, 5.778], [2.44, 5.823, 8.824], [8.454, 5.859, 7.065], [1.146, 6.578, 13.313], [5.608, 1.663, 7.51], [3.99, 5.252, 12.877], [6.298, 7.531, 6.762], [10.069, 5.097, 23.257], [6.534, 1.59, 26.89], [7.544, 8.595, 23.01], [5.096, 1.589, 25.364], [6.039, 1.594, 21.603], [10.351, 5.084, 25.36], [6.208, 10.338, 25.078], [8.979, 5.083, 26.828], [3.682, 6.844, 24.885], [10.346, 1.588, 25.361], [2.717, 6.885, 17.611], [5.094, 8.59, 25.37], [3.68, 10.342, 24.882], [7.681, 10.337, 26.462], [8.94, 3.329, 24.877], [3.433, 6.822, 22.745], [7.684, 6.836, 26.463], [7.685, 3.334, 26.46], [3.61, 2.157, 18.068], [5.078, 3.124, 15.056], [3.723, 8.594, 26.842], [0.826, 5.099, 21.68], [7.209, 3.323, 21.223], [8.934, 6.839, 24.878], [3.317, 10.338, 22.746], [8.646, 10.336, 22.664], [1.282, 8.589, 26.889], [7.544, 5.085, 23.014], [2.431, 6.839, 26.467], [8.631, 3.329, 22.742], [6.217, 3.337, 25.069], [9.596, 9.615, 20.851], [1.684, 10.351, 21.28], [3.43, 3.36, 22.747], [0.968, 3.336, 25.069], [6.54, 5.085, 26.89], [0.827, 1.725, 21.569], [7.08, 10.337, 21.247], [4.762, 6.799, 21.256], [2.433, 3.336, 26.464], [7.852, 6.176, 14.443], [2.308, 8.552, 22.966], [0.96, 6.838, 25.076], [4.825, 8.566, 23.222], [0.958, 10.34, 25.076], [8.643, 6.846, 22.738], [2.429, 10.34, 26.466], [8.975, 8.588, 26.833], [7.214, 6.842, 21.229], [6.046, 8.57, 21.605], [3.724, 1.589, 26.839], [3.689, 3.335, 24.881], [6.076, 5.091, 21.595], [6.209, 6.839, 25.079], [1.288, 5.086, 26.89], [10.345, 8.589, 25.362], [5.1, 5.086, 25.366], [4.617, 10.327, 21.261], [1.989, 3.41, 21.229], [10.105, 8.614, 23.189], [8.931, 10.339, 24.876], [2.297, 5.099, 23.084], [4.825, 1.603, 23.217], [6.535, 8.588, 26.892], [2.312, 1.624, 22.984], [10.025, 6.768, 21.271], [1.282, 1.592, 26.891], [2.006, 6.772, 21.189], [0.83, 8.453, 21.545], [10.103, 1.568, 23.198], [3.728, 5.087, 26.834], [8.974, 1.583, 26.835], [0.239, 6.678, 15.9], [0.397, 5.533, 15.954], [4.73, 9.067, 18.68], [0.609, 0.587, 14.979], [7.667, 6.416, 15.56], [4.577, 1.861, 18.61], [0.635, 2.102, 19.055], [6.12, 0.51, 11.997], [3.623, 0.143, 15.298], [1.37, 2.526, 15.999], [7.499, 6.641, 16.688], [6.313, 4.487, 18.123], [3.751, 8.454, 14.538], [10.425, 2.161, 12.431], [4.756, 3.366, 21.249], [2.501, 4.867, 18.731], [0.857, 8.521, 19.076], [7.135, 10.36, 16.516], [8.301, 1.796, 17.038], [0.993, 1.556, 15.484], [2.61, 5.877, 18.17], [4.84, 5.087, 23.221], [0.296, 9.319, 18.433], [5.668, 8.582, 19.173], [10.082, 4.051, 18.373], [3.815, 9.55, 18.177], [9.6, 0.576, 20.87], [3.684, 9.55, 14.912], [6.162, 5.01, 19.112], [7.54, 1.576, 23.009], [0.098, 3.079, 18.708], [5.579, 1.556, 19.132], [4.524, 5.243, 15.821], [7.725, 0.828, 16.766], [10.017, 3.428, 21.285], [4.794, 4.185, 15.422]]}, "structure_after_r2SCAN": {"cell_angstrom": [10.5, 10.5, 32.0], "elements": "Si O O Si Si Si Si O O Si Si O Si O O O O O O Si O O Si O O O O Si O Si O Si O O O O O O Si O O O Si O Si O Si Si O Si O Si Si O O Si O O O O O O O Si O Si O O O O O O O O O Hf Hf Hf O O O Hf O Hf O Hf O Hf Hf Hf O O O Hf O O Hf Hf O O Hf Hf O O O Hf O O Hf O O Hf O O O O O Hf Hf O O Hf O O Hf O O Hf Hf O O O O O O O O O O O Hf O O O C O C O C C O O O O O C O O O O O O O C C O C O O O O C O O C O O C O C", "tags": "000110000011010101110110011001011111011101001111100011011110010010101010121212222212222122112112112121211122111211212122112212222111211211211122111111111111111111111111111111111111", "positions_angstrom": [[0.76, 0.581, 5.801], [4.452, 4.374, 7.967], [8.65, 3.185, 6.69], [1.295, 2.946, 12.02], [10.041, 4.679, 10.408], [4.683, 7.5, 6.5], [5.706, 1.906, 5.893], [0.191, 9.733, 6.507], [2.17, 0.05, 5.148], [8.631, 1.666, 6.101], [5.962, 7.056, 10.412], [4.374, 7.181, 10.146], [9.533, 9.768, 7.65], [-0.427, 7.289, 16.004], [4.379, 6.017, 5.887], [2.239, 6.346, 11.325], [1.183, 1.844, 6.726], [1.567, 0.255, 10.334], [9.032, 4.202, 11.588], [6.726, 1.988, 12.046], [5.341, 3.475, 5.629], [5.656, 10.205, 9.371], [4.902, 4.581, 11.657], [3.704, 10.429, 7.403], [3.813, 7.754, 7.856], [3.897, 10.068, 11.326], [10.229, 6.253, 10.784], [9.352, 4.511, 7.294], [2.787, 3.875, 5.99], [2.385, 5.533, 12.766], [4.206, 8.718, 5.51], [8.931, 2.668, 12.095], [10.141, 9.715, 9.146], [7.798, 2.378, 13.259], [0.886, 3.793, 10.691], [5.602, 3.153, 11.994], [7.197, 1.58, 5.35], [6.213, 8.458, 11.236], [3.197, 4.401, 9.009], [6.053, 5.66, 11.253], [8.646, 0.603, 7.343], [3.839, 4.23, 10.474], [1.56, 3.396, 6.937], [2.054, 3.38, 8.483], [3.092, 7.25, 9.172], [1.739, 4.073, 13.085], [0.791, 7.025, 11.752], [2.991, 0.822, 10.786], [1.92, 8.319, 9.406], [7.62, 7.162, 7.649], [9.89, 1.242, 5.108], [4.726, 0.668, 8.433], [5.502, 9.894, 10.984], [2.574, 1.97, 11.845], [8.622, 8.436, 7.646], [0.88, 9.335, 10.087], [7.006, 6.92, 9.161], [3.824, 1.463, 9.541], [9.41, 9.672, 17.796], [9.582, 4.357, 8.89], [0.354, 4.46, 6.658], [0.523, 8.6, 11.51], [4.675, 0.869, 5.173], [4.265, 4.461, 6.342], [7.958, 1.993, 10.932], [3.661, 10.243, 5.778], [2.441, 5.819, 8.832], [8.454, 5.859, 7.065], [1.134, 6.549, 13.322], [5.608, 1.663, 7.51], [3.995, 5.23, 12.881], [6.298, 7.531, 6.762], [9.631, 4.871, 23.164], [6.087, 1.381, 26.818], [7.109, 8.386, 22.93], [4.649, 1.38, 25.292], [5.629, 1.384, 21.552], [9.904, 4.876, 25.288], [5.761, 10.129, 25.005], [8.532, 4.874, 26.756], [3.235, 6.636, 24.813], [9.899, 1.38, 25.289], [2.906, 6.932, 17.915], [4.646, 8.381, 25.298], [3.233, 10.133, 24.81], [7.234, 10.128, 26.39], [8.493, 3.12, 24.805], [3.003, 6.613, 22.669], [7.237, 6.628, 26.39], [7.237, 3.125, 26.388], [3.444, 2.368, 18.092], [4.532, 2.718, 15.054], [3.275, 8.385, 26.77], [0.401, 4.884, 21.605], [6.794, 3.128, 21.152], [8.487, 6.63, 24.806], [2.896, 10.126, 22.669], [8.221, 10.126, 22.592], [0.835, 8.38, 26.817], [7.11, 4.879, 22.952], [1.984, 6.63, 26.395], [8.217, 3.122, 22.665], [5.77, 3.128, 24.997], [9.191, 9.392, 20.762], [1.267, 10.128, 21.219], [3.001, 3.148, 22.665], [0.52, 3.128, 24.997], [6.092, 4.876, 26.818], [0.41, 1.5, 21.515], [6.662, 10.13, 21.178], [4.338, 6.587, 21.169], [1.986, 3.128, 26.391], [7.317, 6.954, 14.181], [1.874, 8.339, 22.914], [0.513, 6.63, 25.004], [4.386, 8.366, 23.131], [0.511, 10.131, 25.004], [8.214, 6.636, 22.667], [1.982, 10.131, 26.394], [8.527, 8.38, 26.76], [6.796, 6.626, 21.15], [5.623, 8.361, 21.532], [3.277, 1.38, 26.766], [3.242, 3.126, 24.809], [5.658, 4.881, 21.552], [5.762, 6.631, 25.007], [0.84, 4.877, 26.817], [9.898, 8.381, 25.29], [4.653, 4.877, 25.293], [4.193, 10.135, 21.166], [1.568, 3.189, 21.135], [9.665, 8.412, 23.117], [8.483, 10.131, 24.803], [1.859, 4.885, 22.995], [4.388, 1.395, 23.135], [6.087, 8.379, 26.82], [1.88, 1.415, 22.916], [9.599, 6.56, 21.204], [0.834, 1.383, 26.819], [1.58, 6.574, 21.115], [0.408, 8.246, 21.508], [9.666, 1.357, 23.12], [3.281, 4.879, 26.762], [8.527, 1.375, 26.763], [0.068, 6.232, 15.949], [0.556, 5.176, 15.915], [4.56, 9.09, 18.511], [-0.367, -0.063, 14.788], [6.989, 7.179, 15.274], [4.375, 1.926, 18.606], [0.364, 1.713, 18.948], [6.127, 0.502, 11.994], [2.996, -0.188, 14.489], [0.721, 1.798, 15.673], [6.651, 7.387, 16.368], [6.056, 4.601, 17.814], [3.632, 8.168, 13.882], [10.429, 2.144, 12.45], [4.334, 3.156, 21.154], [2.186, 4.904, 18.789], [0.379, 8.276, 18.93], [6.525, 10.536, 16.241], [8.124, 1.689, 16.583], [0.175, 0.868, 15.231], [2.548, 5.927, 18.376], [4.398, 4.873, 23.138], [-0.387, 8.984, 18.394], [5.337, 8.43, 19.086], [9.918, 3.685, 18.169], [3.808, 9.73, 17.908], [9.192, 0.356, 20.787], [3.312, 9.241, 14.188], [5.852, 4.903, 18.88], [7.114, 1.369, 22.938], [-0.12, 2.706, 18.566], [5.35, 1.47, 19.067], [3.535, 4.69, 15.79], [7.329, 0.859, 16.413], [9.595, 3.199, 21.184], [4.024, 3.7, 15.42]]}, "run_times": ["melt and quench of 2 cells with the learned potential PET-MAD, 64 runs (180 atoms): 2,877 to 6,051 s each on 4 vCPUs (AMD EPYC, Intel Xeon).", "r²SCAN relaxation, 117 runs (180 atoms): 285 to 1,718 s each on 16 vCPUs (AMD EPYC, Intel Xeon).", "HSE06 single point, 3 runs (180 atoms): 545 to 676 s each on 16 vCPUs (AMD EPYC).", "r²SCAN relaxation, 4 runs (180 atoms): 902 to 1,943 s each on 16 vCPUs (AMD EPYC, Intel Xeon)."]}